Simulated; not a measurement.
{"formula": "MgCrN2", "space_group": "P6_3/mmc", "property": "Bader charges", "method": {"name": "r²SCAN, with Bader's analysis of the density", "program": "our DFT code", "known_error": "In our tests on over 100 crystals, our DFT code's and VASP's mean charges of an element differed by 0.01 e in the median, and by about 0.3 e at most, in perchlorates, where our DFT code's match a calculation with all the electrons."}, "notes": ["A Bader charge is not an oxidation state: in a salt it's usually smaller, and in an alloy it also counts how the atoms share the space.", "Our own script averages the atoms' charges, and gives any maximum of the density on a bond between two like atoms of a non-metal or metalloid to those atoms.", "The remaining notes are on the crystal's structure and ground state.", "A non-collinear magnetic order, of which none was calculated, may be lower.", "r²SCAN can choose the wrong magnetic order, or give one to a crystal that really has none."], "caution": "The crystal's structure or ground state is in some doubt; see the notes after the results.", "values": {"mean_charges_e": {"Mg": 1.71, "Cr": 1.6, "N": -1.66}, "mean_basin_volumes_Å3": {"Mg": 4.3, "Cr": 7.4, "N": 11.5}}, "structure": {"cell": {"a": 2.801, "c": 10.203}, "sites": [["Mg", "2a", 0, 0, 0], ["Cr", "2c", "1/3", "2/3", 0.25], ["N", "4f", "1/3", "2/3", 0.634]], "relaxed_in": "r²SCAN", "starting_structure": "a calculated one from the Open Quantum Materials Database"}, "ground_state": {"method": "r²SCAN", "program": "our DFT code", "energy_above_hull_meV_per_atom": 54, "magnetic_order": "antiferromagnetic"}, "notes_on_the_results": {"notes": ["The remaining notes are on the crystal's structure and ground state.", "Another structure of this formula, one built by analogy with a form of MgMnN₂, in space group C2/m, lies 19 meV per atom below the crystal.", "Without a U, the gap in r²SCAN of a compound with moments on an open d shell can be several times too narrow."]}, "run_times": {"this_property": ["Our DFT code, r²SCAN single point with Bader charges (32 atoms, 192 k-points, spin-polarised): 59 s on 16 vCPUs (AMD EPYC)."]}}